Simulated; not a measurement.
{"step": "CH2C(CH)CH2* → CH2CCH2* + CH*", "face": "tetragonal WSi₂(112)", "about": "Part of a network of reactions for the thermal atomic layer deposition of WSi2 on itself. The slab was cut from the crystal at rev-vdW-DF2's lattice (a = 3.226, c = 7.858 Å), and is 8.4 Å thick, with its lowest 57% of atoms held and Si outermost. In rev-vdW-DF2 it had the lowest surface energy of 19 endings of 9 low-index faces that aren't polar, each in its smallest cell, at chemical potentials midway between those of the film's equilibria with its two neighbouring solids. In rev-vdW-DF2's tests of this slab with Cl, CO and an adatom, a finer k-mesh than the energies' moved an energy of adsorption by up to 0.005 eV (0.3%), a wider cell (where the site was the same) by 0.04 eV (2.4%), and more held layers by 0.09 eV (5.5%), where the percentages are of those energies' mean size. Its outer atoms shift off their symmetric places, in patterns that lie within 0.02 eV a cell of one another. The film is taken to be this form of the crystal, though it may grow in another, or be amorphous.", "method": "Plane-wave PAW DFT in our DFT code. rev-vdW-DF2 made the structures and vibrations, from starts that learned potentials proposed, and r²SCAN+rVV10, optB88-vdW and RPBE are single points on those structures. optB88-vdW is close kin to rev-vdW-DF2, so their agreement shows little, and RPBE has no dispersion, so it binds large fragments too weakly. A star marks what is adsorbed. Each fragment is alone in its cell on a clean face, where a film that grows is crowded and rough. Energies are electronic, with no zero-point energy unless they say so. The slab is W24Si60, with its lowest 48 atoms held, in a cell of 1.24 nm² by 25 Å, with a dipole correction. Its k-mesh is 2×2 shifted for structures and 3×3 for energies, which are extrapolated from a Gaussian smearing of 0.2 eV. Each energy had a search for lower electronic states. rev-vdW-DF2's also tested for a magnet, and the other methods have spin only where it found one. Wavenumbers are with the slab held still, so by the reduced mass the stretch of a bond to one of its atoms is too low, by up to about half where that atom is much the lighter. Reactants and products are each at their lowest found, and apart, from runs that aren't among those timed here. Atoms count as bonded within 1.22 times the sum of their covalent radii plus 0.1 Å, and hollows of different stacking aren't told apart.", "search": "The learned potential PET-MAD began 18 scans and 40 guesses with the bonds half made, and refined the lowest, which it also tried at 24 other places. Another learned potential climbed from 32 copies of the lowest tops. DFT tried 1 of the lowest paths, and a lower one may exist. Moves between sites and conformers are taken to be faster than the step. One calculator jumped between all these structures, which is the likely cause of any warning on its trajectory's energy.", "known_errors": ["Against 15 barriers of small molecules on Ru, Rh, Ir and NiAl, derived from measurements (three are those of functionals that match molecular beams, one of them RPBE), the mean absolute error was 0.41 eV (46% of the mean size) in rev-vdW-DF2, 0.50 (55%) in r²SCAN+rVV10, 0.35 (39%) in optB88-vdW and 0.16 (18%) in RPBE. On average rev-vdW-DF2 put the 7 from the gas 0.56 eV (77%) too low, the 5 splittings on the surface 0.29 eV (31%) too low and the 3 recombinations 0.28 eV (22%) too high. In rev-vdW-DF2, 29 differences between them of over 0.2 eV (0.87 on average) were 58% off, and 86% had the right sign. So rev-vdW-DF2 missed our pass mark (0.2 eV and 25%, with differences under 50% off and 85% right in sign). RPBE met it. Trends between faces are barely tested. No measured case had a halogen, a precursor or a large ligand, or was on Mo or a silicide.", "A random 162 steps were searched again on PET-MAD alone, about three times as hard and from another seed. In rev-vdW-DF2 its top was over 0.1 eV lower (about 14% of a typical barrier) in 24, and that much higher in 11. Only 10 of the lower ones were converged saddles that lead to the products, and those were at most 0.5 eV lower.", "As a test of the program alone, VASP made r²SCAN+rVV10 single points on the same structures for 1099 steps of smaller fragments without spin. Its barriers differed from our DFT code's by a mean 0.004 eV (0.6% of their mean size), and by at most 0.03."], "outcome": "The top is a saddle that was converged on DFT's forces, with a negative curvature along its mode. DFT relaxations from its two sides gave the structures before and after it. Those could stop at 0.05 eV/Å, so either may be a shelf and no true minimum.", "top_above_the_reactants_eV": {"rev-vdW-DF2": 1.43, "r²SCAN+rVV10": 1.49, "optB88-vdW": 1.44, "RPBE": 1.55, "range": "0.12 eV, 8% of their mean size (0.06 eV without RPBE)"}, "reaction_energy_eV": {"rev-vdW-DF2": 0.17, "r²SCAN+rVV10": 0.16, "optB88-vdW": 0.15, "RPBE": 0.06, "range": "0.11 eV, 81% of their mean size (0.02 eV without RPBE)", "signs": "agree"}, "rates": {"about": "By transition-state theory, at kT/h over the highest in free energy of the top and the two sides, with no tunnelling, diffusion or count of equivalent paths. Where two fragments meet, a constant is per site, and is to be multiplied by both coverages. The adsorbate's atoms vibrate harmonically on a rigid slab, with imaginary modes and those under 50 cm⁻¹ raised to that, which understates the entropy of what is loosely bound.", "°C": [200, 300, 400], "forward": {"rev-vdW-DF2_zero_point_change_to_the_top_eV": -0.11, "rev-vdW-DF2_prefactor_over_the_top_at_300_°C_per_s": "5.8e+12", "log10_rate_constant_per_s": {"rev-vdW-DF2": [-1.4, 1.2, 2.9], "r²SCAN+rVV10": [-2.0, 0.6, 2.5], "optB88-vdW": [-1.5, 1.1, 2.9], "RPBE": [-2.6, 0.1, 2.0], "range": [1.2, 1.1, 0.9], "range_without_RPBE": [0.6, 0.6, 0.4]}}, "backward": {"rev-vdW-DF2_zero_point_change_to_the_top_eV": -0.02, "rev-vdW-DF2_prefactor_over_the_top_at_300_°C_per_s": "3.6e+12", "log10_rate_constant_per_s": {"rev-vdW-DF2": [-0.7, 1.6, 3.2], "r²SCAN+rVV10": [-1.5, 1.0, 2.7], "optB88-vdW": [-1.0, 1.3, 3.0], "RPBE": [-3.1, -0.4, 1.6], "range": [2.4, 2.0, 1.6], "range_without_RPBE": [0.8, 0.6, 0.5]}}}, "in_rev-vdW-DF2": {"apart": {"CH2C(CH)CH2*": "C to 1 Si and 1 W; C to 1 Si (×2)", "CH2CCH2*": "C to 1 Si (×3)", "CH*": "C to 2 Si and 1 W"}, "along_the_path": {"before": {"eV_against_the_top_on_the_structures_mesh": -1.06, "parting_C1–C3_Å": 1.42, "bonded": "C to 1 Si and 1 W; C to 1 W; C to 1 Si (×2)"}, "top": {"eV_against_the_top_on_the_structures_mesh": 0.0, "parting_C1–C3_Å": 2.22, "bonded": "C to 2 Si and 1 W; C to 1 Si and 1 W; C to 1 Si (×2)"}, "after": {"eV_against_the_top_on_the_structures_mesh": -0.02, "parting_C1–C3_Å": 2.49, "bonded": "C to 2 Si and 1 W; C to 1 Si and 1 W; C to 1 Si (×2)"}}, "at_the_top": {"bonds_to_the_slab_Å": {"C1–Si(s)": [1.87, 1.87], "C1–W(s)": [2.35], "C3–W(s)": [2.15], "C3–Si(s)": [2.27], "C4–Si(s)": [1.9], "C7–Si(s)": [1.93]}, "own_bonds_Å": {"C1–H2": 1.09, "C3–C4": 1.5, "C4–H5": 1.1, "C4–H6": 1.1, "C3–C7": 1.49, "C7–H8": 1.11, "C7–H9": 1.11}, "bader_charge_e": -2.95, "bader_charges_e": {"C1": -1.58, "H2": 0.07, "C3": -0.34, "C4": -0.64, "H5": 0.05, "H6": 0.03, "C7": -0.61, "H8": 0.02, "H9": 0.04}, "work_function_eV": {"clean": 4.63, "with_it": 4.1}, "d_band_centre_of_the_bonded_atoms_when_clean_eV": -0.31, "largest_move_of_a_slab_atom_Å": 0.67, "wavenumbers_cm-1": "115i 180 252 304 369 440 518 533 591 605 627 647 820 832 902 943 1008 1026 1093 1153 1323 1369 2849 2912 2942 3020 3053", "structure_Å": "C1 0.00 0.00 0.64; H2 -0.32 -0.02 1.69; C3 -0.20 -2.19 0.95; C4 -1.46 -2.39 1.73; H5 -2.00 -1.47 2.00; H6 -1.39 -3.08 2.59; C7 1.08 -2.76 1.48; H8 1.37 -2.40 2.48; H9 0.95 -3.86 1.57; W(s) -0.18 -1.56 -1.10; Si(s) -1.11 0.99 -0.49; Si(s) 1.77 0.00 0.06; Si(s) -2.15 -2.89 0.04; Si(s) 2.15 -2.41 -0.09"}}, "doubts": ["Some of these results are doubtful; see the notes after them."], "notes_on_the_results": {"doubts": ["CH* moves distant atoms of the slab by up to 0.43 Å, so its energy may include a change of the face itself."]}, "run_times": ["a search for a fragment's poses with the learned potential PET-MAD (93 atoms): 631 s on 16 vCPUs (Intel Xeon).", "a search for a step's saddles with the learned potential PET-MAD (93 atoms): 484 s on 16 vCPUs (AMD EPYC).", "rev-vdW-DF2 search for a saddle and its ends in our DFT code, with the learned potential PET-MAD choosing the steps (93 atoms): 470 s on 16 vCPUs (Intel Xeon).", "rev-vdW-DF2 relaxation of a slab in our DFT code (84 atoms): 26 s on 16 vCPUs (AMD EPYC).", "rev-vdW-DF2 single point on a slab in our DFT code, with a search for lower electronic states, 3 runs (84 to 93 atoms): 16 to 209 s each on 16 vCPUs (AMD EPYC).", "r²SCAN+rVV10 single point on a slab in our DFT code, with a search for lower electronic states, 2 runs (84 to 93 atoms): 82 to 135 s each on 16 vCPUs (AMD EPYC).", "optB88-vdW single point on a slab in our DFT code, with a search for lower electronic states, 2 runs (84 to 93 atoms): 29 to 90 s each on 16 vCPUs (AMD EPYC, Intel Xeon).", "RPBE single point on a slab in our DFT code, with a search for lower electronic states, 2 runs (84 to 93 atoms): 19 to 45 s each on 16 vCPUs (AMD EPYC, Intel Xeon).", "searches for saddles and their ends with a learned potential, and not DFT (93 atoms): 24 s on one shared H100.", "rev-vdW-DF2 force constants of an adsorbate by finite differences in our DFT code, 2 runs (93 atoms): 759 to 1,064 s each on 16 vCPUs (Intel Xeon)."]}